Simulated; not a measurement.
{"series": "Core levels after adsorption of NHx on Ir(111), with a quarter layer of O in fcc hollows (2×2)", "what_changes": "the number of H", "about": "These values are gathered from the members' own records, and the series may have further members that aren't given here. A pair of members is compared in the methods that have both. The methods disagree on it if two put it in opposite orders, each by more than any stated margin, and it's otherwise too close to tell if one is within that margin. Signs are counted likewise. A percentage is null where the mean size is within the margin. Agreement between methods doesn't show that they're right.", "quantities": [{"quantity": "N 1s binding energy from the Fermi level, in eV", "methods_and_checks": ["Plane-wave PAW DFT in VASP 6.6.1, as the difference of total energies with and without a core hole, corrected on a surface for the hole's periodic images. Each functional takes the same structure, which r²SCAN+rVV10 in our DFT code relaxed, mostly from a learned potential's proposal. Each element's binding energies are tied to one measured line, so the functionals' agreement on their size shows little, and it's their changes between members that test them. The runs have a frozen core, and on our test molecules r²SCAN's 2p shifts of Al, Si, P and S were on average 6 to 7% larger than all-electron PySCF's, by up to 0.6 eV, and some metals' were off by as large a share or more. A small shift whose initial- and final-state parts nearly cancel can be off by a larger one. A member with unlike atoms of an element gives the sort that its note names. Unless the quantity names an element, that atom can be of another element from one member to the next, as the one that binds comes first. Outside metals each face has its own zero, its vacuum level, so a change of binding energy between faces includes that of their potentials, and spectra wouldn't show it as it stands. Members can differ in their site and coverage, and their own records have the known errors."], "members": [{"member": "N", "note": "1s of N, bonded to 3 Ir of the surface", "r²SCAN": 397.12, "RPBE": 397.23, "PBEsol": 397.44}, {"member": "NH", "note": "1s of N in NH, bonded to H, and to 3 Ir of the surface", "r²SCAN": 398.02, "RPBE": 398.14, "PBEsol": 398.3}, {"member": "NH2", "note": "1s of N in NH2, bonded to 2 H, and to 2 Ir of the surface", "r²SCAN": 398.39, "RPBE": 398.5, "PBEsol": 398.58}, {"member": "NH3", "note": "1s of N in NH3, bonded to 3 H, and to Ir of the surface", "r²SCAN": 400.2, "RPBE": 400.26, "PBEsol": 400.19}], "agreement": {"margin": 0.1, "all methods": {"on_each_member's_sign": {"agree": 4, "disagree": 0}, "on_each_pair's_order": {"agree": 6, "disagree": 0}}, "RPBE against r²SCAN": {"on_each_member's_sign": {"agree": 4, "disagree": 0}, "on_each_pair's_order": {"agree": 6, "disagree": 0}, "mean_difference": 0.1, "mean_absolute_difference_as_percent_of_the_mean_size": 0.0, "mean_absolute_difference_in_changes_between_members_as_percent_of_their_mean_size": 1.9}, "PBEsol against r²SCAN": {"on_each_member's_sign": {"agree": 4, "disagree": 0}, "on_each_pair's_order": {"agree": 6, "disagree": 0}, "mean_difference": 0.195, "mean_absolute_difference_as_percent_of_the_mean_size": 0.1, "mean_absolute_difference_in_changes_between_members_as_percent_of_their_mean_size": 11.2}}}, {"quantity": "shift from the substrate's own line, of a surface atom that the species has changed, in eV", "methods_and_checks": ["Plane-wave PAW DFT in VASP 6.6.1, as the difference of total energies with and without a core hole, corrected on a surface for the hole's periodic images. Each functional takes the same structure, which r²SCAN+rVV10 in our DFT code relaxed, mostly from a learned potential's proposal. Each element's binding energies are tied to one measured line, so the functionals' agreement on their size shows little, and it's their changes between members that test them. The runs have a frozen core, and on our test molecules r²SCAN's 2p shifts of Al, Si, P and S were on average 6 to 7% larger than all-electron PySCF's, by up to 0.6 eV, and some metals' were off by as large a share or more. A small shift whose initial- and final-state parts nearly cancel can be off by a larger one. A member with unlike atoms of an element gives the sort that its note names. Unless the quantity names an element, that atom can be of another element from one member to the next, as the one that binds comes first. Outside metals each face has its own zero, its vacuum level, so a change of binding energy between faces includes that of their potentials, and spectra wouldn't show it as it stands. Members can differ in their site and coverage, and their own records have the known errors."], "members": [{"member": "N", "note": "4f7/2 of surface Ir bonded to 9 Ir, and to N of the species", "r²SCAN": -0.24, "RPBE": -0.24, "PBEsol": -0.23}, {"member": "NH", "note": "4f7/2 of surface Ir bonded to 9 Ir, and to N of the species", "r²SCAN": -0.32, "RPBE": -0.31, "PBEsol": -0.3}, {"member": "NH2", "note": "4f7/2 of surface Ir bonded to 9 Ir, and to N of the species", "r²SCAN": -0.27, "RPBE": -0.27, "PBEsol": -0.26}, {"member": "NH3", "note": "4f7/2 of surface Ir bonded to 9 Ir, and to N of the species", "r²SCAN": -0.24, "RPBE": -0.24, "PBEsol": -0.23}], "agreement": {"margin": 0.1, "all methods": {"on_each_member's_sign": {"agree": 4, "disagree": 0}, "on_each_pair's_order": {"agree": 0, "disagree": 0, "too_close_to_tell": 6}}, "RPBE against r²SCAN": {"on_each_member's_sign": {"agree": 4, "disagree": 0}, "on_each_pair's_order": {"agree": 0, "disagree": 0, "too_close_to_tell": 6}, "mean_difference": 0.0025, "mean_absolute_difference_as_percent_of_the_mean_size": 0.9, "mean_absolute_difference_in_changes_between_members_as_percent_of_their_mean_size": null}, "PBEsol against r²SCAN": {"on_each_member's_sign": {"agree": 4, "disagree": 0}, "on_each_pair's_order": {"agree": 0, "disagree": 0, "too_close_to_tell": 6}, "mean_difference": 0.0125, "mean_absolute_difference_as_percent_of_the_mean_size": 4.7, "mean_absolute_difference_in_changes_between_members_as_percent_of_their_mean_size": null}}}]}